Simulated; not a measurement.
{"formula": "CoTi2O5", "space_group": "Cmcm", "property": "refractive index and optical absorption", "method": {"name": "r²SCAN+U by independent particles, moved to HSE06's gap, without excitons, local fields, phonons or spin–orbit coupling", "program": "dft", "known_error": "We have no test on magnets, and in our tests on 54 other crystals with direct gaps over 1.2 eV, it missed the refractive index measured below the gap by 3% on average."}, "notes": ["In a magnet one shift for all transitions is crude, and those within an ion's own shell, which colour many such crystals, are missing.", "The onsets share the error of HSE06's gap. In our tests on 44 magnetic insulators of 3d metals, HSE06 missed the measured gap, mostly an edge of absorption, by 0.7 eV on average, and was usually too wide.", "The remaining notes are on the crystal's structure and ground state.", "In our tests on oxides, the gap in r²SCAN with a U missed measured ones by 0.5 eV on average, and was about as often too wide as too narrow.", "r²SCAN+U can choose the wrong magnetic order, or give one to a crystal that really has none."], "structure": {"cell": {"a": 3.725, "b": 9.754, "c": 10.114}, "sites": [["Co", "4c", 0, 0.1906, 0.25], ["Ti", "8f", 0, 0.1337, 0.5673], ["O", "4c", 0, 0.786, 0.25], ["O", "8f", 0, 0.0466, 0.1114], ["O", "8f", 0, 0.3137, 0.0599]], "relaxed_in": "r²SCAN+U (U = 2.3 eV on Co and 1.4 eV on Ti)", "starting_structure": "a calculated one from the Materials Project"}, "values": {"refractive_index_at_long_wavelengths": 2.21, "electronic_permittivity": 4.88, "refractive_index_at_589_nm": 2.3, "refractive_index_at_589_nm_by_polarisation": {"along a": 2.26, "along b": 2.38, "along c": 2.25}, "birefringence_at_long_wavelengths": 0.116, "birefringence_at_589_nm": 0.132, "abbe_number": 18, "onset_of_direct_absorption_at_1_per_μm_eV": 3.58, "onset_above_band_gap_eV": 0.4, "onset_of_direct_absorption_at_10_per_μm_eV": 4.07, "direct_absorption_at_589_nm_per_μm": 0, "efficiency_of_an_ideal_solar_cell_0.5_μm_thick_by_direct_absorption_percent": 1.1}, "ground_state": {"method": "r²SCAN+U", "program": "dft", "energy_above_hull_meV_per_atom": 0, "magnetic_order": "antiferromagnetic"}, "notes_on_the_results": {"notes": ["Every transition is moved up by 0.79 eV, which makes the least direct gap 3.19 eV, as in HSE06. That is also its band gap, to within 0.02 eV.", "The transition across r²SCAN+U's least direct gap is forbidden or nearly so: its Kane energy 2|p|²/m is under 0.01 eV. The first transition at that point whose mean Kane energy is 1 eV or more lies 1.54 eV higher.", "Direct absorption that is under 1 per μm, but can still matter in a thick piece, begins at the least direct gap of 3.19 eV.", "The polarisations' onsets lie close together: their spread, from where one reaches 1 per μm to where all do, is 0.07 eV.", "Up to 10 eV, the mean ε₂, smoothed, has peaks of 5.7 at 5.8 eV and 6.0 at 8.1 eV.", "Sunlight (AM1.5G) offers 1.1 mA/cm² above the band gap of 3.18 eV, of which a film 500 nm thick on a mirror, with no reflection at its front, absorbs 0.4. With only the radiative loss of a perfect absorber with that gap, a film's efficiency would be 1.1%."]}, "run_times": {"this_property": ["HSE06 single point with band energies (32 atoms, 24 k-points, bands at 5 k-points, spin-polarised): 2.5 min on 16 vCPUs (Intel Xeon).", "r²SCAN+U single point with independent-particle optics, 2 runs (32 atoms, 120 k-points, spin-polarised): 1.9 min (1 k-point for the optics, 104 empty bands) and 55 min (145 empty bands) on 16 vCPUs (AMD EPYC).", "Together these used 16 vCPU-hours."]}}